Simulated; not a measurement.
{"formula": "FeSi", "space_group": "P2_13", "property": "the elastic constants, and the bulk, shear and Young's moduli", "method": {"name": "small strains, starting from the crystal as relaxed in optB88-vdW", "program": "VASP 6.6.1", "run_in": "optB88-vdW", "as_run": ["VASP strained the relaxed crystal, in optB88-vdW."], "in_general": "The cell is strained slightly along each independent direction, its atoms are relaxed, and the elastic constants are read from the stresses, in the ground state's own method and magnetic order. The moduli are Hill's means for a dense polycrystal at 0 K. They say how a perfect crystal gives at first, and nothing of when it yields or breaks. Our DFT code, VASP or ABINIT gives the forces and stresses, and our own scripts fit the constants to them. Outside our DFT code they also relax the atoms, and they correct VASP's stress for its cutoff."}, "notes": ["VASP strained the relaxed crystal, in optB88-vdW."], "structure": {"cell": {"a": 4.458}, "sites": [["Fe", "4a", 0.1157, 0.1157, 0.1157], ["Si", "4a", 0.4102, 0.4102, 0.4102]], "relaxed_in": "optB88-vdW", "starting_structure": "a calculated one from the Materials Project"}, "values": {"bulk_modulus_in_GPa": 207, "shear_modulus_in_GPa": 134, "Young's_modulus_in_GPa": 330}, "notes_on_the_results": {"notes": ["Elastic constants in GPa (atoms relaxed under strains of about 1%): C₁₁ = 357, C₁₂ = 132, C₄₄ = 150.", "A polycrystal, by Hill's mean: bulk modulus 207 GPa, shear modulus 134 GPa, Young's modulus 330 GPa, Poisson's ratio 0.23."]}, "run_times": {"this_calculation": ["The learned potential PET-OMat, finite-difference Hessian to precondition DFT's relaxation, 2 runs (8 atoms): 7 to 8 s each on 4 vCPUs (AMD EPYC).", "VASP, optB88-vdW relaxation in a fixed cell for the elastic constants, 2 runs (8 atoms, 15×15×15 k-mesh, 3 steps): 37 to 38 min each on 16 vCPUs (AMD EPYC).", "Together these used 20 vCPU-hours."]}}